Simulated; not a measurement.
{"formula": "Y6As2PSe3", "space_group": "C2/m", "property": "plasma frequency and Fermi velocity", "method": {"name": "r²SCAN", "program": "The DFT code and BoltzTraP2 26.3.1", "known_error": "In our tests on 28 metals, its plasma frequencies missed the measured ones by 13% in the median and were mostly too high, most of all in the magnets Fe and FeSn, at 1.7 and 2.6 times the measured."}, "notes": ["BoltzTraP2 interpolated the bands from 11827 irreducible k-points. The sums over the Fermi surface are at 300 K, without spin–orbit coupling. The plasma frequency is Drude's, unscreened. All electrons are taken to have one mean free path λ, which isn't calculated. Correlations that make electrons heavier are left out."], "values": {"plasma_frequency_eV": 4.0, "rms_fermi_velocity_1e5_m_per_s": 6.66, "resistivity_times_mean_free_path_1e-16_ohm_m2": 21.4, "lowest_plasma_frequency_eV": 3.5, "highest_plasma_frequency_eV": 4.26, "resistivity_times_mean_free_path_along_best_axis_1e-16_ohm_m2": 19.3, "resistivity_times_mean_free_path_along_worst_axis_1e-16_ohm_m2": 27.0}, "structure": {"cell": {"a": 17.849, "b": 4.069, "c": 8.192, "beta": 103.72}, "sites": [["Y", "4i", 0.1598, 0, 0.0869], ["Y", "4i", 0.1688, 0, 0.5758], ["Y", "4i", 0.4979, 0, 0.7659], ["As", "4i", 0.3333, 0, 0.667], ["P", "2a", 0, 0, 0], ["Se", "2c", 0, 0, 0.5], ["Se", "4i", 0.3322, 0, 0.1667]], "relaxed_in": "r²SCAN", "starting_structure": "a calculated one from the Alexandria database"}, "ground_state": {"method": "r²SCAN", "program": "dft", "energy_above_hull_meV_per_atom": 0, "magnetic_order": "none"}, "notes_on_the_results": {"notes": ["The plasma frequency is 4.26 eV along b, 4.20 at 12° from the normal to the bc plane and 3.50 at 12° from c, with a root mean square of 4.00. On their own k-mesh, these sums have 0.33 states per eV and atom at the Fermi level.", "The resistivity times λ is 19.3 × 10⁻¹⁶ Ω m² at 11° from the normal to the bc plane, 19.6 along b and 27.0 at 11° from c, with a harmonic mean of 21.4."]}, "run_times": {"this_property": ["r²SCAN single point with band energies, 19 runs (12 atoms, 160 k-points): from 13 s (bands at 85 k-points) to 71 s (bands at 1,689 k-points) on 16 vCPUs (AMD EPYC), summing to 14 min.", "BoltzTraP2, band interpolation and Boltzmann transport, 4 runs (12 atoms, 5 bands): from 5 s (85 irreducible k-points) to 16 s (1,453 irreducible k-points) on 4 vCPUs (AMD EPYC), summing to 34 s.", "BoltzTraP2, band interpolation and Boltzmann transport, 2 runs (12 atoms, 5 bands): 40 s (3,979 irreducible k-points) and 7.9 min (11,827 irreducible k-points) on 32 vCPUs.", "Together these used 8.3 vCPU-hours."]}}